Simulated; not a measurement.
{"material": "amorphous Ga₀.₆Nb₀.₄O₁.₉ on Si", "family": "amorphous insulators on silicon, germanium and other cubic channels", "design": {"channel": "Si", "host": "Ga", "guest": "Nb", "share": 0.4, "nitrogen": 0}, "what": "one periodic stack of amorphous Ga₀.₆Nb₀.₄O₁.₉ and Si(001), with two interfaces", "formula": "Ga25Nb17O96Si88", "method": "A stack is periodic, with two abrupt interfaces on Si(001), and has no native oxide, interlayer, hydrogen or fixed charge. The insulator has just enough extra anions to take the electrons of the faces' cut bonds. The insulator was melted and quenched between the faces by the learned potential PET-MAD, with every mass set to 25 u, under restraints that keep the channel whole, its back bonds free of anions, the anions apart and the film unpolarised. Then r²SCAN relaxed it for up to about eight steps at one k-point, with the channel's inner planes held, and lined up the two sides by the potentials at their atoms. The insulator's edges are medians over 6 cells of the glass alone, which PET-MAD quenched and r²SCAN relaxed. They are from PBE0 with 1/ε∞ of exact exchange, in one snapshot of PET-MAD's zero-point and 300 K vibrations. The channel's edges are HSE06's at r²SCAN's lattice, with the valence edge raised as spin–orbit coupling raises r²SCAN's. The code is our DFT code, but for the channel's lattice and spin–orbit shift and the glass's ε∞, which are VASP's.", "check_against_measurements": {"summary": "This method failed its check, against internal photoemission from one group on 12 channels and photoemission from seven groups on silicon. Between channels, a change in the insulator's conduction edge over the channel's valence edge was 0.68 eV off (root mean square), where 0.5 was allowed and predicting no change gives 0.70. A change of insulator was 0.69 eV off for electrons, against 0.64, and 0.87 for holes, against 0.92. Without silica, both were about twice as far off as predicting no change. Against internal photoemission, the conduction edges of insulators other than silica lay 0.5 eV too low on silicon, on average, and 0.5 eV too high on germanium. Barriers for holes were 0.7 eV too high on average, and Al₂O₃'s and HfO₂'s on silicon 0.9 to 2.3 eV too high. Nine of the alloy channels weren't compared, SiGe among them. The channel's gap, which the barrier for electrons subtracts, is unchecked, as are the density, the permittivity and the bonds.", "properties": {}}, "caveats": ["The potential feels no long-range field, and it sets where the ions near the interface end up, and so the interface's dipole. Melting eight pairs again in r²SCAN moved their mean barriers by up to 0.7 eV, and the standard errors leave that out.", "A stack has a gap if r²SCAN gives it over 0.3 eV at its one k-point. The others are averaged in, and the mean is unsound if they are the majority.", "By our own rule, a cell is partly crystallised if its cations' strongest Bragg peak is over half a perfect crystal's. Glassy ones have 0.15 to 0.4 of it, and some lie between.", "The hybrid's gaps of these glasses can miss those of real films by about 2 eV either way. Silica's is 9.9 eV against a measured 8.9 (Afanas'ev and Stesmans, 2000)."], "this_stack": {"electron_barrier_ev": 0.738, "hole_barrier_ev": 3.82, "r2scan_gap_at_one_k_point_ev": 0.617}, "mean_of_all_stacks": {"electron_barrier_ev": null, "hole_barrier_ev": null, "percent_with_a_gap": 30.0}, "partly_crystallised": false, "strongest_bragg_peak_of_the_cations": 0.241, "mean_atom_of_the_channel_faces": {"bonds_to_insulator_anions": 2.0, "bonds_to_insulator_cations": 0.0, "bonds_along_the_face": 0.0, "share_with_under_four_bonds": 0.0}, "largest_force_left_ev_angstrom": 0.107, "quench_ps": 14.1, "structure_from_learned_potential": {"lattice_angstrom": [[10.88, 0.0, 0.0], [0.0, 10.88, 0.0], [0.0, 0.0, 33.658]], "sites_fractional": [["Si", 0.026, 0.0227, 0.4022], ["Si", 0.242, 0.2215, 0.4], ["Si", 0.0193, 0.5224, 0.4117], ["Si", 0.2276, 0.734, 0.4085], ["Si", 0.5222, 0.0264, 0.4019], ["Si", 0.7258, 0.2385, 0.4005], ["Si", 0.5214, 0.5395, 0.4038], ["Si", 0.7311, 0.7399, 0.4054], ["Si", 0.1252, 0.3781, 0.3682], ["Si", 0.378, 0.119, 0.3593], ["Si", 0.1242, 0.8708, 0.3646], ["Si", 0.3718, 0.6358, 0.365], ["Si", 0.6197, 0.3846, 0.3634], ["Si", 0.8752, 0.1279, 0.3641], ["Si", 0.6273, 0.8786, 0.3634], ["Si", 0.8769, 0.6246, 0.3677], ["Si", 0.0023, 0.2545, 0.3247], ["Si", 0.2475, 0.9943, 0.3225], ["Si", 0.9964, 0.7488, 0.3244], ["Si", 0.2514, 0.4999, 0.3253], ["Si", 0.4997, 0.2547, 0.3225], ["Si", 0.7541, 0.0001, 0.3232], ["Si", 0.4997, 0.7543, 0.3236], ["Si", 0.7533, 0.503, 0.3243], ["Si", 0.125, 0.125, 0.2828], ["Si", 0.375, 0.375, 0.2828], ["Si", 0.125, 0.625, 0.2828], ["Si", 0.375, 0.875, 0.2828], ["Si", 0.625, 0.125, 0.2828], ["Si", 0.875, 0.375, 0.2828], ["Si", 0.625, 0.625, 0.2828], ["Si", 0.875, 0.875, 0.2828], ["Si", 0.0, 0.0, 0.2424], ["Si", 0.25, 0.25, 0.2424], ["Si", 0.0, 0.5, 0.2424], ["Si", 0.25, 0.75, 0.2424], ["Si", 0.5, 0.0, 0.2424], ["Si", 0.75, 0.25, 0.2424], ["Si", 0.5, 0.5, 0.2424], ["Si", 0.75, 0.75, 0.2424], ["Si", 0.125, 0.375, 0.202], ["Si", 0.375, 0.125, 0.202], ["Si", 0.125, 0.875, 0.202], ["Si", 0.375, 0.625, 0.202], ["Si", 0.625, 0.375, 0.202], ["Si", 0.875, 0.125, 0.202], ["Si", 0.625, 0.875, 0.202], ["Si", 0.875, 0.625, 0.202], ["Si", 0.0, 0.25, 0.1616], ["Si", 0.25, 0.0, 0.1616], ["Si", 0.0, 0.75, 0.1616], ["Si", 0.25, 0.5, 0.1616], ["Si", 0.5, 0.25, 0.1616], ["Si", 0.75, 0.0, 0.1616], ["Si", 0.5, 0.75, 0.1616], ["Si", 0.75, 0.5, 0.1616], ["Si", 0.125, 0.125, 0.1212], ["Si", 0.375, 0.375, 0.1212], ["Si", 0.125, 0.625, 0.1212], ["Si", 0.375, 0.875, 0.1212], ["Si", 0.625, 0.125, 0.1212], ["Si", 0.875, 0.375, 0.1212], ["Si", 0.625, 0.625, 0.1212], ["Si", 0.875, 0.875, 0.1212], ["Si", 0.0012, 0.9985, 0.0789], ["Si", 0.2508, 0.2494, 0.0796], ["Si", 0.998, 0.5022, 0.0816], ["Si", 0.2486, 0.7491, 0.0803], ["Si", 0.4961, 0.0013, 0.0823], ["Si", 0.7514, 0.2507, 0.0802], ["Si", 0.4983, 0.5005, 0.0793], ["Si", 0.7493, 0.75, 0.0803], ["Si", 0.1224, 0.3783, 0.0415], ["Si", 0.377, 0.1232, 0.0392], ["Si", 0.1277, 0.873, 0.0378], ["Si", 0.3664, 0.6197, 0.0387], ["Si", 0.6311, 0.382, 0.0392], ["Si", 0.8732, 0.1219, 0.0387], ["Si", 0.6114, 0.8685, 0.0427], ["Si", 0.8767, 0.6264, 0.0399], ["Si", 0.9834, 0.272, 0.0019], ["Si", 0.2807, 0.9706, 0.9985], ["Si", 0.0154, 0.731, 0.9979], ["Si", 0.2158, 0.5197, 0.9976], ["Si", 0.5256, 0.2355, 0.0019], ["Si", 0.7108, 0.0173, 0.0051], ["Si", 0.4793, 0.7531, 0.9985], ["Si", 0.7789, 0.4837, 0.9975], ["O", 0.7108, 0.7648, 0.9062], ["O", 0.2654, 0.8994, 0.6713], ["O", 0.7304, 0.9258, 0.9683], ["O", 0.7536, 0.0714, 0.4767], ["Nb", 0.6042, 0.7229, 0.7744], ["O", 0.6272, 0.6368, 0.4189], ["Ga", 0.3635, 0.9086, 0.477], ["Nb", 0.3655, 0.3538, 0.9228], ["O", 0.2338, 0.0334, 0.9584], ["Ga", 0.006, 0.8044, 0.6318], ["Ga", 0.6092, 0.6296, 0.9159], ["O", 0.6584, 0.0735, 0.8008], ["Ga", 0.0996, 0.2252, 0.6958], ["O", 0.3284, 0.2592, 0.4388], ["O", 0.0798, 0.4929, 0.8071], ["O", 0.3629, 0.0197, 0.5972], ["O", 0.3903, 0.1558, 0.7813], ["O", 0.0554, 0.1205, 0.8726], ["O", 0.5289, 0.6708, 0.962], ["O", 0.7512, 0.5354, 0.9525], ["O", 0.0789, 0.7655, 0.8323], ["O", 0.8762, 0.324, 0.8972], ["O", 0.8339, 0.5204, 0.8169], ["O", 0.5713, 0.5778, 0.8041], ["Ga", 0.2231, 0.1262, 0.7697], ["O", 0.4995, 0.7068, 0.8769], ["O", 0.6842, 0.8154, 0.8127], ["Ga", 0.8312, 0.4825, 0.9054], ["O", 0.1621, 0.2773, 0.7537], ["O", 0.9659, 0.4774, 0.4536], ["Ga", 0.1569, 0.9104, 0.715], ["Nb", 0.4049, 0.3597, 0.477], ["O", 0.6755, 0.504, 0.8824], ["Ga", 0.2162, 0.2928, 0.5568], ["O", 0.1402, 0.1175, 0.4162], ["O", 0.2293, 0.5152, 0.7312], ["O", 0.9546, 0.6113, 0.708], ["O", 0.3951, 0.7293, 0.7998], ["O", 0.2766, 0.7952, 0.4485], ["O", 0.3588, 0.2635, 0.5879], ["O", 0.8201, 0.3053, 0.5226], ["O", 0.8039, 0.9263, 0.7282], ["Ga", 0.5661, 0.2629, 0.6901], ["Nb", 0.5525, 0.8825, 0.8753], ["O", 0.7237, 0.878, 0.5266], ["O", 0.9407, 0.79, 0.9607], ["Nb", 0.4099, 0.8104, 0.7024], ["O", 0.2087, 0.1712, 0.6523], ["O", 0.5441, 0.8686, 0.7451], ["O", 0.7297, 0.6894, 0.7388], ["O", 0.0506, 0.2304, 0.9605], ["Ga", 0.7722, 0.9638, 0.8229], ["O", 0.9545, 0.8809, 0.8862], ["Ga", 0.3057, 0.0352, 0.9098], ["O", 0.4647, 0.967, 0.9126], ["O", 0.4913, 0.6473, 0.722], ["O", 0.6202, 0.3265, 0.8059], ["O", 0.6026, 0.1351, 0.7258], ["Nb", 0.0729, 0.9294, 0.8464], ["Nb", 0.8233, 0.9323, 0.4858], ["O", 0.9411, 0.1775, 0.678], ["O", 0.0398, 0.2421, 0.4764], ["O", 0.9935, 0.8844, 0.6821], ["O", 0.6241, 0.13, 0.989], ["Nb", 0.9014, 0.7495, 0.7345], ["Nb", 0.0888, 0.0875, 0.4889], ["Ga", 0.6418, 0.9684, 0.7081], ["Ga", 0.8941, 0.3402, 0.4758], ["Ga", 0.3391, 0.8897, 0.7989], ["O", 0.4837, 0.3027, 0.9596], ["O", 0.3796, 0.8616, 0.9869], ["O", 0.1632, 0.4011, 0.5956], ["Ga", 0.0098, 0.043, 0.5742], ["O", 0.7129, 0.3132, 0.6702], ["O", 0.9157, 0.7227, 0.7863], ["O", 0.7406, 0.0348, 0.6623], ["O", 0.1173, 0.1549, 0.5483], ["O", 0.4282, 0.4558, 0.8854], ["Ga", 0.8908, 0.0214, 0.6908], ["O", 0.8669, 0.0619, 0.9287], ["O", 0.4624, 0.941, 0.833], ["O", 0.9735, 0.9841, 0.5225], ["O", 0.5507, 0.119, 0.5392], ["O", 0.319, 0.9017, 0.7426], ["O", 0.5486, 0.3222, 0.5007], ["Ga", 0.2658, 0.3283, 0.636], ["Ga", 0.7597, 0.9546, 0.6128], ["Ga", 0.2003, 0.4236, 0.7782], ["O", 0.7827, 0.3078, 0.4374], ["O", 0.4411, 0.8623, 0.5212], ["O", 0.6733, 0.2456, 0.5917], ["Ga", 0.0457, 0.4698, 0.6308], ["O", 0.7082, 0.9703, 0.8746], ["O", 0.4878, 0.3678, 0.7252], ["Nb", 0.9658, 0.1854, 0.9123], ["O", 0.87, 0.0934, 0.5991], ["O", 0.3133, 0.2084, 0.901], ["O", 0.3437, 0.4604, 0.8029], ["O", 0.3784, 0.4367, 0.6584], ["Nb", 0.8322, 0.8765, 0.9245], ["O", 0.1043, 0.7644, 0.7351], ["O", 0.2614, 0.4468, 0.957], ["O", 0.2805, 0.3738, 0.5138], ["O", 0.072, 0.6414, 0.6411], ["O", 0.1987, 0.9915, 0.802], ["O", 0.2421, 0.6171, 0.8611], ["O", 0.4736, 0.9745, 0.4429], ["Nb", 0.3899, 0.5083, 0.7082], ["O", 0.4938, 0.1788, 0.6497], ["Nb", 0.3813, 0.5911, 0.839], ["O", 0.6166, 0.1402, 0.4108], ["Nb", 0.8065, 0.2503, 0.6296], ["O", 0.9896, 0.984, 0.4491], ["Ga", 0.6726, 0.2409, 0.5315], ["O", 0.4479, 0.4931, 0.4446], ["O", 0.879, 0.3735, 0.9884], ["O", 0.1238, 0.3844, 0.6722], ["Ga", 0.2364, 0.0121, 0.6326], ["O", 0.1154, 0.6246, 0.9837], ["O", 0.1269, 0.0727, 0.7253], ["O", 0.0992, 0.9392, 0.607], ["O", 0.2197, 0.9368, 0.8771], ["O", 0.3039, 0.6703, 0.6836], ["Ga", 0.6789, 0.4713, 0.8277], ["Ga", 0.5703, 0.94, 0.5403], ["O", 0.859, 0.8236, 0.6081], ["Nb", 0.979, 0.6062, 0.8301], ["O", 0.932, 0.9854, 0.8139], ["Ga", 0.1314, 0.634, 0.6987], ["O", 0.9499, 0.5828, 0.8846], ["O", 0.2472, 0.0364, 0.4869], ["O", 0.5266, 0.8875, 0.6723], ["O", 0.1267, 0.6265, 0.4192], ["Nb", 0.4864, 0.1334, 0.5966], ["O", 0.6039, 0.973, 0.5944], ["Nb", 0.5589, 0.1892, 0.7807], ["O", 0.7878, 0.8146, 0.4436], ["O", 0.9053, 0.3816, 0.6181]]}, "structure_after_r2scan": {"lattice_angstrom": [[10.88, 0.0, 0.0], [0.0, 10.88, 0.0], [0.0, 0.0, 33.658]], "sites_fractional": [["Si", 0.023, 0.0245, 0.4008], ["Si", 0.2332, 0.2253, 0.3971], ["Si", 0.0218, 0.5273, 0.4102], ["Si", 0.2318, 0.7356, 0.4082], ["Si", 0.5243, 0.028, 0.4014], ["Si", 0.7307, 0.2378, 0.3993], ["Si", 0.5247, 0.5441, 0.4037], ["Si", 0.733, 0.744, 0.4046], ["Si", 0.1214, 0.382, 0.3664], ["Si", 0.3771, 0.1213, 0.36], ["Si", 0.1258, 0.8721, 0.3651], ["Si", 0.3736, 0.6365, 0.3648], ["Si", 0.6217, 0.3865, 0.3645], ["Si", 0.8754, 0.1284, 0.3622], ["Si", 0.6265, 0.8799, 0.3631], ["Si", 0.8784, 0.6287, 0.3676], ["Si", 0.0027, 0.2549, 0.3234], ["Si", 0.2486, 0.9957, 0.3225], ["Si", 0.9984, 0.7505, 0.324], ["Si", 0.2526, 0.5013, 0.3246], ["Si", 0.501, 0.2562, 0.3229], ["Si", 0.7533, 0.9995, 0.3224], ["Si", 0.5006, 0.7544, 0.323], ["Si", 0.754, 0.5044, 0.3244], ["Si", 0.125, 0.125, 0.2828], ["Si", 0.375, 0.375, 0.2828], ["Si", 0.125, 0.625, 0.2828], ["Si", 0.375, 0.875, 0.2828], ["Si", 0.625, 0.125, 0.2828], ["Si", 0.875, 0.375, 0.2828], ["Si", 0.625, 0.625, 0.2828], ["Si", 0.875, 0.875, 0.2828], ["Si", 0.0, 0.0, 0.2424], ["Si", 0.25, 0.25, 0.2424], ["Si", 0.0, 0.5, 0.2424], ["Si", 0.25, 0.75, 0.2424], ["Si", 0.5, 0.0, 0.2424], ["Si", 0.75, 0.25, 0.2424], ["Si", 0.5, 0.5, 0.2424], ["Si", 0.75, 0.75, 0.2424], ["Si", 0.125, 0.375, 0.202], ["Si", 0.375, 0.125, 0.202], ["Si", 0.125, 0.875, 0.202], ["Si", 0.375, 0.625, 0.202], ["Si", 0.625, 0.375, 0.202], ["Si", 0.875, 0.125, 0.202], ["Si", 0.625, 0.875, 0.202], ["Si", 0.875, 0.625, 0.202], ["Si", 0.0, 0.25, 0.1616], ["Si", 0.25, 0.0, 0.1616], ["Si", 0.0, 0.75, 0.1616], ["Si", 0.25, 0.5, 0.1616], ["Si", 0.5, 0.25, 0.1616], ["Si", 0.75, 0.0, 0.1616], ["Si", 0.5, 0.75, 0.1616], ["Si", 0.75, 0.5, 0.1616], ["Si", 0.125, 0.125, 0.1212], ["Si", 0.375, 0.375, 0.1212], ["Si", 0.125, 0.625, 0.1212], ["Si", 0.375, 0.875, 0.1212], ["Si", 0.625, 0.125, 0.1212], ["Si", 0.875, 0.375, 0.1212], ["Si", 0.625, 0.625, 0.1212], ["Si", 0.875, 0.875, 0.1212], ["Si", 0.0022, 0.9973, 0.0794], ["Si", 0.2524, 0.2476, 0.08], ["Si", 0.999, 0.5005, 0.0819], ["Si", 0.2501, 0.747, 0.0806], ["Si", 0.4977, 0.9996, 0.0822], ["Si", 0.7535, 0.2484, 0.0805], ["Si", 0.4996, 0.4989, 0.0798], ["Si", 0.7502, 0.7491, 0.0807], ["Si", 0.1236, 0.3752, 0.0421], ["Si", 0.3764, 0.1208, 0.0392], ["Si", 0.1282, 0.871, 0.0385], ["Si", 0.3683, 0.6166, 0.0391], ["Si", 0.6316, 0.3786, 0.0399], ["Si", 0.8746, 0.1192, 0.0386], ["Si", 0.6133, 0.8659, 0.0429], ["Si", 0.8764, 0.6243, 0.0403], ["Si", 0.9849, 0.2699, 0.0026], ["Si", 0.2816, 0.9662, 0.9995], ["Si", 0.0192, 0.7259, 0.9998], ["Si", 0.2176, 0.5156, 0.999], ["Si", 0.5285, 0.2299, 0.0034], ["Si", 0.7135, 0.0135, 0.0055], ["Si", 0.4808, 0.7509, 0.9997], ["Si", 0.7801, 0.4787, 0.999], ["O", 0.7167, 0.7569, 0.9074], ["O", 0.2943, 0.8963, 0.6703], ["O", 0.7349, 0.9234, 0.9679], ["O", 0.7501, 0.073, 0.4793], ["Nb", 0.6084, 0.7114, 0.7771], ["O", 0.6307, 0.6409, 0.4192], ["Ga", 0.3715, 0.9088, 0.4762], ["Nb", 0.3688, 0.3476, 0.9249], ["O", 0.2321, 0.0257, 0.9589], ["Ga", 0.0328, 0.8015, 0.6286], ["Ga", 0.6188, 0.6199, 0.9186], ["O", 0.675, 0.0579, 0.802], ["Ga", 0.1212, 0.2125, 0.6958], ["O", 0.3109, 0.273, 0.4363], ["O", 0.0931, 0.4761, 0.8112], ["O", 0.3982, 0.0177, 0.5984], ["O", 0.408, 0.1381, 0.783], ["O", 0.0665, 0.1084, 0.8739], ["O", 0.5344, 0.6716, 0.963], ["O", 0.7504, 0.5282, 0.9532], ["O", 0.0887, 0.7517, 0.8347], ["O", 0.8818, 0.3122, 0.8969], ["O", 0.849, 0.5033, 0.8199], ["O", 0.5841, 0.5639, 0.806], ["Ga", 0.2406, 0.1158, 0.7715], ["O", 0.5078, 0.6967, 0.8789], ["O", 0.6974, 0.8012, 0.8134], ["Ga", 0.8361, 0.4691, 0.9075], ["O", 0.1816, 0.2676, 0.7558], ["O", 0.9666, 0.4832, 0.4523], ["Ga", 0.1743, 0.904, 0.7114], ["Nb", 0.4041, 0.3618, 0.4722], ["O", 0.684, 0.4948, 0.883], ["Ga", 0.236, 0.2879, 0.5569], ["O", 0.134, 0.1224, 0.4163], ["O", 0.2399, 0.5099, 0.7334], ["O", 0.9735, 0.5825, 0.714], ["O", 0.4129, 0.7174, 0.8008], ["O", 0.2846, 0.7939, 0.4485], ["O", 0.3795, 0.261, 0.5884], ["O", 0.811, 0.3094, 0.5188], ["O", 0.8306, 0.8967, 0.7242], ["Ga", 0.5843, 0.2545, 0.6925], ["Nb", 0.5599, 0.8719, 0.8781], ["O", 0.7353, 0.8752, 0.5266], ["O", 0.9455, 0.784, 0.9617], ["Nb", 0.4268, 0.8004, 0.7015], ["O", 0.2235, 0.1592, 0.6501], ["O", 0.5608, 0.8598, 0.7454], ["O", 0.7359, 0.6689, 0.7414], ["O", 0.0538, 0.2271, 0.9614], ["Ga", 0.7857, 0.9484, 0.8255], ["O", 0.9612, 0.8737, 0.8867], ["Ga", 0.3105, 0.028, 0.9115], ["O", 0.4703, 0.9597, 0.9139], ["O", 0.5027, 0.638, 0.7229], ["O", 0.6352, 0.3117, 0.8063], ["O", 0.6179, 0.1201, 0.727], ["Nb", 0.0828, 0.9177, 0.8479], ["Nb", 0.8294, 0.9319, 0.4858], ["O", 0.9588, 0.1682, 0.683], ["O", 0.0484, 0.2494, 0.4789], ["O", 0.0387, 0.9069, 0.6727], ["O", 0.6258, 0.1251, 0.9891], ["Nb", 0.9057, 0.7175, 0.7383], ["Nb", 0.0949, 0.0908, 0.4862], ["Ga", 0.6636, 0.9528, 0.7078], ["Ga", 0.9023, 0.3458, 0.475], ["Ga", 0.3525, 0.8774, 0.7991], ["O", 0.488, 0.2994, 0.9611], ["O", 0.3814, 0.8588, 0.9873], ["O", 0.1799, 0.3927, 0.5966], ["Ga", 0.033, 0.039, 0.5731], ["O", 0.7377, 0.3036, 0.6797], ["O", 0.9257, 0.7038, 0.7902], ["O", 0.7624, 0.027, 0.6638], ["O", 0.1355, 0.1524, 0.5473], ["O", 0.4352, 0.4479, 0.8871], ["Ga", 0.9144, 0.0059, 0.69], ["O", 0.8776, 0.0536, 0.9295], ["O", 0.4748, 0.9255, 0.8343], ["O", 0.9802, 0.9889, 0.5212], ["O", 0.577, 0.1241, 0.5408], ["O", 0.3312, 0.8784, 0.7429], ["O", 0.5477, 0.2878, 0.4825], ["Ga", 0.2857, 0.318, 0.636], ["Ga", 0.7841, 0.9542, 0.612], ["Ga", 0.212, 0.4151, 0.7799], ["O", 0.7915, 0.2909, 0.4387], ["O", 0.4518, 0.8695, 0.5211], ["O", 0.6911, 0.2204, 0.6062], ["Ga", 0.0636, 0.4584, 0.6321], ["O", 0.7166, 0.9598, 0.876], ["O", 0.4969, 0.3595, 0.7259], ["Nb", 0.9754, 0.1771, 0.9128], ["O", 0.9005, 0.0864, 0.6026], ["O", 0.3191, 0.2011, 0.9031], ["O", 0.356, 0.452, 0.8044], ["O", 0.39, 0.4349, 0.6591], ["Nb", 0.8388, 0.8696, 0.9259], ["O", 0.1005, 0.7649, 0.7303], ["O", 0.2642, 0.4421, 0.9583], ["O", 0.3009, 0.3725, 0.5154], ["O", 0.083, 0.6331, 0.6433], ["O", 0.2124, 0.9784, 0.8028], ["O", 0.253, 0.6075, 0.8617], ["O", 0.4831, 0.9789, 0.4439], ["Nb", 0.4006, 0.499, 0.7094], ["O", 0.4997, 0.1834, 0.6526], ["Nb", 0.3944, 0.5785, 0.8418], ["O", 0.6237, 0.1374, 0.4099], ["Nb", 0.8284, 0.2388, 0.6379], ["O", 0.9861, 0.989, 0.4482], ["Ga", 0.6824, 0.2134, 0.5066], ["O", 0.4497, 0.5053, 0.4453], ["O", 0.8824, 0.3723, 0.9878], ["O", 0.145, 0.3713, 0.673], ["Ga", 0.2622, 0.0026, 0.6291], ["O", 0.1181, 0.6204, 0.9844], ["O", 0.1577, 0.0652, 0.7254], ["O", 0.132, 0.9255, 0.6], ["O", 0.229, 0.926, 0.8784], ["O", 0.3144, 0.663, 0.6848], ["Ga", 0.6924, 0.4565, 0.829], ["Ga", 0.5812, 0.9417, 0.542], ["O", 0.8804, 0.8194, 0.6089], ["Nb", 0.993, 0.5904, 0.8342], ["O", 0.9437, 0.9723, 0.814], ["Ga", 0.143, 0.6257, 0.6997], ["O", 0.9591, 0.5689, 0.8882], ["O", 0.2517, 0.0356, 0.4848], ["O", 0.5528, 0.869, 0.6725], ["O", 0.1307, 0.6284, 0.4196], ["Nb", 0.5169, 0.1407, 0.5985], ["O", 0.6274, 0.9704, 0.5948], ["Nb", 0.5761, 0.1725, 0.7816], ["O", 0.7884, 0.8198, 0.4437], ["O", 0.9205, 0.3737, 0.6228]]}, "definitions": "The barrier for holes is the channel's valence edge less the insulator's, and that for electrons is the insulator's conduction edge less the channel's. By our own rule, the glass's valence edge passes over one filled level for every 20 anions, which in oxides usually puts it 0.2 to 0.7 eV under the highest, and with nitrogen can put it further. Its conduction edge passes over up to as many empty levels that are spread over fewer than ten atoms.", "notes_on_the_results": {"why_null": "Most of this design's stacks have no gap, so charge can cross their interfaces and pin the line-up. The mean barriers are left null, as are those of each stack with no gap."}, "run_times": ["r²SCAN and HSE06 on the channel's crystal in our DFT code (8 atoms): 26 s on 16 vCPUs (Intel Xeon).", "melt, quench and vibrations of the glass with PET-MAD, 6 runs (110 atoms): 2,118 to 2,703 s each on 4 vCPUs (AMD EPYC).", "r²SCAN relaxation of the glass in our DFT code, 6 runs (110 atoms): 186 to 774 s each on 16 vCPUs (AMD EPYC, Intel Xeon).", "levels of the glass in our DFT code, once with HSE06 and twice with dielectric-dependent PBE0, 6 runs (110 atoms): 382 to 676 s each on 16 vCPUs (AMD EPYC, Intel Xeon).", "melt and quench of the insulator on the channel with PET-MAD, 10 runs (226 atoms): 1,170 to 1,591 s each on 16 vCPUs (AMD EPYC).", "r²SCAN relaxation of the stack in our DFT code, 10 runs (226 atoms): 183 to 488 s each on 16 vCPUs (AMD EPYC, Intel Xeon)."]}